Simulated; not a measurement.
{"formula": "CoSnF4", "space_group": "P-1", "property": "effective masses", "method": {"name": "r²SCAN+U without spin–orbit coupling or phonons, as the bare bands' conductivity masses, averaged over each edge's carriers at 300 K", "program": "The DFT code and BoltzTraP2 26.3.1"}, "notes": ["A carrier's mass is the harmonic mean over directions.", "The distance to the next band is the least at one k-point, among the states within 0.1 eV of the edge.", "The moments are held in their order, which a real crystal may have lost at 300 K. Another order, even of nearly the same energy, can halve or double a heavy mass.", "Values are capped at 50 mₑ. A heavier mass is only rough, and the interpolation's noise can make it far too light.", "These masses can depend strongly on the U, and with the same U two codes differed by a quarter in one of our tests. Real carriers in such a crystal may hop as small polarons, which are left out.", "The remaining notes are on the crystal's structure and ground state.", "In our tests on five chlorides and bromides, the gap in r²SCAN with a U was up to 1.5 eV too narrow. We have tested no fluoride, whose gap may be several eV too narrow.", "r²SCAN+U can choose the wrong magnetic order, or give one to a crystal that really has none."], "caution": "Some of these results are doubtful; see the notes after them.", "structure": {"cell": {"a": 5.039, "b": 5.478, "c": 6.694, "alpha": 72.63, "beta": 70.98, "gamma": 90.05}, "sites": [["Co", "1a", 0, 0, 0], ["Co", "1e", 0.5, 0.5, 0], ["Sn", "2i", 0.2304, 0.7338, 0.5675], ["F", "2i", 0.0199, 0.976, 0.3088], ["F", "2i", 0.1814, 0.4549, 0.3034], ["F", "2i", 0.2385, 0.3499, 0.8739], ["F", "2i", 0.3431, 0.8256, 0.8752]], "relaxed_in": "r²SCAN+U (U = 2.3 eV on Co)", "starting_structure": "a calculated one from the Alexandria database"}, "values": {"electron_mass_mₑ": "over 50", "electron_masses_by_direction_mₑ": {"at 11° from [110]": 34, "at 7° from the normal to the ab plane": "over 50", "at 13° from [1−10]": "over 50"}, "electron_density_of_states_mass_mₑ": 16, "effective_density_of_conduction_states_at_300_K_per_cm3": 1.7e+21, "distance_to_the_next_conduction_band_of_its_spin_eV": 0.0, "hole_mass_mₑ": 2.7, "hole_masses_by_direction_mₑ": {"at 21° from [1−10]": 1.4, "at 22° from [101]": 3.0, "at 19° from the normal to the ab plane": 11}, "hole_density_of_states_mass_mₑ": 3.0, "effective_density_of_valence_states_at_300_K_per_cm3": 1.3e+20, "distance_to_the_next_valence_band_of_its_spin_eV": 0.03}, "ground_state": {"method": "r²SCAN+U", "program": "dft", "energy_above_hull_meV_per_atom": 24, "magnetic_order": "antiferromagnetic"}, "notes_on_the_results": {"notes": ["Electrons: 34.4 mₑ at 11° from [110], 68 at 7° from the normal to the ab plane and 110 at 13° from [1−10], with a harmonic mean of 57. Their density-of-states mass, with all bands and valleys, is 16.5 mₑ. At the edge's own wavevector, the next band of its spin lies 0.06 eV higher. Among the states within 0.1 eV of the edge, that vertical distance falls to zero.", "The magnetic cell is twice as large as the crystal's primitive cell. That folds the bands, so the next band can be the same one, brought from another wavevector."], "on_the_method": {"known_error": "We have no test on magnets or on bands as narrow as its electrons', whose masses depend strongly on the functional and the U, and whose real carriers often hop as small polarons."}}, "run_times": {"this_property": ["r²SCAN+U single point with band energies (24 atoms, 140 k-points, bands at 85 k-points, spin-polarised): 42 s on 16 vCPUs (AMD EPYC).", "r²SCAN+U single point with band energies, 4 runs (24 atoms, 140 k-points, spin-polarised): from 57 s (bands at 185 k-points) to 1.9 min (bands at 320 k-points) on 16 vCPUs (AMD EPYC), summing to 5.7 min.", "BoltzTraP2, band interpolation and Boltzmann transport (24 atoms, 16 bands, 537 irreducible k-points): 12 s on 4 vCPUs (AMD EPYC).", "Together these used 1.7 vCPU-hours."]}}